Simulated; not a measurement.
{"formula": "Y4SnC2Bi", "space_group": "P-6m2", "property": "Bader charges", "method": {"name": "r²SCAN, with Bader's analysis of the density", "program": "our DFT code", "known_error": "In our tests on over 100 crystals, our DFT code's and VASP's mean charges of an element differed by 0.01 e in the median, and by about 0.3 e at most, in perchlorates, where our DFT code's match a calculation with all the electrons."}, "notes": ["A Bader charge is not an oxidation state: in a salt it's usually smaller, and in an alloy it also counts how the atoms share the space.", "Our own script averages the atoms' charges, and gives any maximum of the density on a bond between two like atoms of a non-metal or metalloid to those atoms.", "Electrons between the atoms, as in an electride, count as an atom's unless the density has a maximum there.", "The values leave out spin–orbit coupling."], "structure": {"cell": {"a": 3.668, "c": 15.548}, "sites": [["Y", "2g", 0, 0, 0.335], ["Y", "2h", "1/3", "2/3", 0.1641], ["Sn", "1a", 0, 0, 0], ["C", "2i", "2/3", "1/3", 0.2517], ["Bi", "1d", "1/3", "2/3", 0.5]], "relaxed_in": "r²SCAN", "starting_structure": "a calculated one from the Open Quantum Materials Database"}, "values": {"mean_charges_e": {"Y": 1.72, "Sn": -1.19, "C": -2.33, "Bi": -1.05}, "mean_basin_volumes_Å3": {"Y": 15.8, "Sn": 38.3, "C": 20.9, "Bi": 38.0}}, "ground_state": {"method": "r²SCAN", "program": "our DFT code", "energy_above_hull_meV_per_atom": 95, "magnetic_order": "none"}, "run_times": {"this_property": ["Our DFT code, r²SCAN single point with Bader charges (8 atoms, 784 k-points): 39 s on 4 vCPUs (Intel Xeon)."]}}